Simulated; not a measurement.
{"formula": "Ti3N2", "space_group": "R-3m", "property": "relaxed structure and formation energy", "method": {"name": "r²SCAN", "program": "dft", "known_error": "On compounds other than oxides and halides in our tests, it missed measured formation enthalpies by 0.06 eV per atom and volumes by 1.6% on average. Its competing phases and elements may have used any of our builds. Put on one zero, their energies agreed within 0.13 meV per atom in nine of ten, but about one magnetic run in fifty ended in another state."}, "notes": ["A learned potential took the relaxation's first steps, and DFT finished it. No distortion of lower symmetry was looked for, except any that an order of spins or orbitals brings, so the crystal may be unstable against one.", "The hull is built from a list of measured and predicted phases of these elements, in the same method. Most of those were relaxed by a learned potential and then loosely by DFT, which in a few left the potential's cell as it was.", "In our tests the cohesive energies of 22 transition metals missed by 0.4 eV per atom on average, and a compound carries its elements' errors in proportion.", "The states at the Fermi level are averaged over about 0.1 eV.", "A label such as Ti1 counts that element's sites, in the structure's order.", "The formation energy is relative to ω-Ti (lower in r²SCAN than its usual form) and N₂ molecules."], "values": {"formation_energy_eV_per_atom": -1.665, "energy_above_hull_meV_per_atom": 10, "cohesive_energy_eV_per_atom": 6.39, "band_gap_eV": 0.0, "states_at_fermi_level_per_eV_per_atom": 0.35, "unenhanced_sommerfeld_coefficient_mJ_per_K2_per_mol_of_atoms": 0.81, "density_g_per_cm3": 5.11, "volume_Å3_per_atom": 11.15, "magnetic_order": "none", "dimensions_of_bonding": 3, "is_polar": false, "nearest_neighbours_Å": {"Ti–N": 2.08}, "neighbours": {"Ti1": "6 N at 2.13 Å and 12 Ti (6 at 2.95 and 6 at 3.00 Å) [TiN₆ octahedron]", "Ti2": "3 N at 2.08 Å and 12 Ti (3 at 2.94, 3 at 2.95 and 6 at 3.00 Å)", "N": "6 Ti (3 at 2.08 and 3 at 2.13 Å)"}, "lowest_mixture_of_other_formulas": [{"formula": "Ti6N5", "space_group": "C2/m", "share_of_atoms": 0.55, "formation_energy_eV_per_atom": -1.854, "structure_is_from": "Alexandria"}, {"formula": "Ti2N", "space_group": "P4_2/mnm", "share_of_atoms": 0.45, "formation_energy_eV_per_atom": -1.458, "structure_is_from": "the Materials Project"}], "energy_above_that_mixture_meV_per_atom": 10}, "structure": {"cell": {"a": 2.997, "c": 21.503}, "sites": [["Ti", "3a", 0, 0, 0], ["Ti", "6c", 0, 0, 0.2221], ["N", "6c", 0, 0, 0.391]], "relaxed_in": "r²SCAN", "before_relaxation": {"source": "a guess, made by putting other elements into another crystal's structure, and relaxing or resizing it with learned potentials", "space_group": "R-3m", "cell": {"a": 3.002, "c": 21.549}, "sites": [["Ti", "3a", 0, 0, 0], ["Ti", "6c", 0, 0, 0.2226], ["N", "6c", 0, 0, 0.3905]]}}, "notes_on_the_results": {"notes": ["Through its 6 N, Ti1 shares edges with 12 Ti, and corners with 6 Ti (Ti–N–Ti 178°). Through its 3 N, Ti2 shares edges with 3 Ti, and corners with 9 Ti (Ti–N–Ti 92 to 178°).", "Another structure of this formula, one from the Materials Project in space group R-3c, lies 45 meV per atom above the crystal.", "The relaxed crystal is itself among the listed phases, one built by analogy with a form of Hf₃N₂.", "No lower state came from starting with parallel spins."]}, "run_times": {"relaxation_and_ground_state": ["The learned potential PET-MAD, first guess at the structure, which DFT may not use (5 atoms): 10 s on 4 vCPUs (Intel Xeon).", "r²SCAN single point, 5 runs (5 atoms): from 5 s (722 k-points, light settings) to 8 s (722 k-points, spin-polarised, light settings) on 4 vCPUs (AMD EPYC), summing to 33 s.", "r²SCAN relaxation (5 atoms, 784 k-points, 6 steps): 9 s on 4 vCPUs (AMD EPYC).", "r²SCAN single point with band energies (5 atoms, 1,024 k-points, bands at 438 k-points): 10 s on 4 vCPUs (AMD EPYC).", "Together these used 4.1 vCPU-minutes."]}}